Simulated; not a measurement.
{"formula": "BiAuS2", "space_group": "R-3m", "property": "refractive index and optical absorption", "method": {"name": "r²SCAN+rVV10 by independent particles, moved to HSE06's gap, without excitons, local fields, phonons or spin–orbit coupling", "program": "dft", "known_error": "In our tests on 54 crystals with direct gaps over 1.2 eV, it missed the refractive index measured below the gap by 3% on average, while Abbe numbers were about a quarter too high, and absorption near the edge was often only half the measured."}, "notes": ["If p, d or f levels of Bi and Au form a band edge, spin–orbit coupling mixes them, which can shrink the spread between polarisations.", "The onsets share the error of HSE06's gap. In our tests on 56 compounds of Tl, Pb or Bi, HSE06 without spin–orbit coupling missed the measured gap by 0.5 eV on average, and was usually too wide.", "The remaining notes are on the crystal's structure and ground state.", "Without spin–orbit coupling, the gap in r²SCAN+rVV10 of a compound of Pb, Bi or Po can be far wider than the real one, as it is in PbTe and Bi₂Te₃.", "With spin–orbit coupling a gap in r²SCAN+rVV10 is usually too narrow, so it needn't be nearer the real one than the gap without."], "caution": "Some of these results are doubtful; see the notes after them.", "values": {"refractive_index_at_long_wavelengths": 2.92, "electronic_permittivity": 8.54, "refractive_index_at_589_nm": 3.32, "refractive_index_at_589_nm_by_polarisation": {"across c": 3.25, "along c": 3.44}, "birefringence_at_long_wavelengths": 0.241, "birefringence_at_589_nm": 0.187, "abbe_number": null, "onset_of_direct_absorption_at_1_per_μm_eV": 2.42, "onset_above_band_gap_eV": 0.98, "onset_of_direct_absorption_at_10_per_μm_eV": 2.89, "direct_absorption_at_589_nm_per_μm": 0, "efficiency_of_an_ideal_solar_cell_0.5_μm_thick_by_direct_absorption_percent": 7.2}, "structure": {"cell": {"a": 4.165, "c": 22.36}, "sites": [["Bi", "3a", 0, 0, 0], ["Au", "3b", 0, 0, 0.5], ["S", "6c", 0, 0, 0.3987]], "relaxed_in": "r²SCAN+rVV10", "starting_structure": "a calculated one from the Alexandria database"}, "ground_state": {"method": "r²SCAN+rVV10", "program": "dft", "energy_above_hull_meV_per_atom": 91, "magnetic_order": "none"}, "notes_on_the_results": {"notes": ["Every transition is moved up by 0.56 eV, which makes the least direct gap 2.40 eV, as in HSE06. The band gap in HSE06 is 1.44 eV, and without phonons nothing is absorbed between the two.", "The transition across r²SCAN+rVV10's least direct gap, at Γ, is allowed: its Kane energy 2|p|²/m is 5.28 eV, as a mean over polarisations (7.9 across c and 0.00 along c). That is summed over the 2 transitions within about 0.03 eV of the lowest.", "Some polarisation reaches 1 per μm at 2.41 eV, and at 2.87 eV all of them do, a spread of 0.47 eV. By axis, it is first reached at 2.41 eV across c and 2.87 eV along c.", "Up to 9 eV, the mean ε₂, smoothed, has a peak of 17 at 3.8 eV.", "The mean index rises by 0.4682 from 656 to 486 nm, for an Abbe number of 5.0, which doesn't count, since the crystal absorbs at or near those wavelengths.", "Sunlight (AM1.5G) offers 31.2 mA/cm² above the band gap of 1.44 eV, of which a film 500 nm thick on a mirror, with no reflection at its front, absorbs 7.1 by direct transitions. With only the radiative loss of a perfect absorber with that gap, a film's efficiency would be 7.2%. With so indirect a gap a real film also absorbs with a phonon's help, as silicon does, and could be far more efficient.", "Spin–orbit coupling, which is left out, narrows the least direct gap by 0.74 eV, and may move the onsets by as much. The absorption at 589 nm could then be much stronger. A solar cell's efficiency could be far from this one.", "The remaining notes are on the crystal's structure and ground state.", "Another structure of this formula, one built by analogy with a form of AgBiS₂, in space group P3_221, lies 36 meV per atom below the crystal."]}, "run_times": {"this_property": ["HSE06 single point with band energies (4 atoms, 196 k-points, bands at 3 k-points): 13 s on 16 vCPUs (AMD EPYC).", "r²SCAN+rVV10 single point with independent-particle optics, 2 runs (4 atoms, 196 k-points): 10 s (1 k-point for the optics, 9 empty bands) and 69 s (21 empty bands) on 4 vCPUs (AMD EPYC).", "Together these used 8.7 vCPU-minutes."]}}